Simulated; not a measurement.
{"formula": "Y3TiFe8", "space_group": "R3m", "property": "orbital make-up of the electronic states", "method": {"name": "r²SCAN, with Löwdin's projections of the states", "program": "our DFT code", "known_error": "In our tests on 61 crystals, our DFT code and VASP agreed within 0.05 eV on a centre and 1 point on a share nine times in ten, but another choice of orbitals often changes a share by 10 to 60% of itself, and typically moves a centre by 0.1 eV, or by 0.3 for an early metal's d and 0.7 for a metal's p."}, "notes": ["Our DFT code projects the states on free atoms' orbitals, made orthogonal by Löwdin's method, and our own script averages over energy, so counts and shares are approximate.", "A shell's centre is the mean energy of the middle 80% of its filled states, over all its element's atoms, and its marks are the means around their 10% and 90% points. Its count includes its share of the bonds, so a formally empty shell has one too.", "Energies are from the Fermi level, and states are counted down to −12 eV, or −17 for Y 4d and Ti 3d. A shell may have gaps between its marks, so its centre is a mean and needn't be a level. Weight in a distant band can pull a mark far out, and the centre too.", "Densities of states are of both spins, and are converged to about 5%, except beside narrow peaks and in dips. Those at the Fermi level are averaged over about 0.1 eV, so beside a steep edge they take in its tail.", "The rest of the states lies in shells that aren't named, such as most elements' outer s, or in no orbital, as between the atoms. Most metals' empty p shells aren't projected on, so their neighbours' counts and shares take in part of that weight.", "The d shell of Y is wide enough to take in part of the neighbours' states, so its weight in the filled states and at the Fermi level can be too high.", "The remaining notes are on the crystal's structure and ground state.", "r²SCAN puts the magnetic metals Cr, Fe and Co too low in energy beside many of their compounds, so one that has been made can seem unstable, most of all where that element is among its competing phases.", "r²SCAN can give a metal moments that are too large, or that the real one lacks, and can choose the wrong order."], "structure": {"cell": {"a": 5.12, "c": 25.075}, "sites": [["Y", "3a", 0, 0, 0], ["Y", "3a", 0, 0, 0.1264], ["Y", "3a", 0, 0, 0.5038], ["Ti", "3a", 0, 0, 0.6276], ["Fe", "3a", 0, 0, 0.3137], ["Fe", "3a", 0, 0, 0.8142], ["Fe", "9b", 0.1663, 0.8337, 0.8994], ["Fe", "9b", 0.1679, 0.8321, 0.3949]], "relaxed_in": "r²SCAN", "starting_structure": "a calculated one from the Alexandria database"}, "values": {"filled_shells": {"Y 4d": {"electrons_per_atom": 2.4, "centre_eV": -1.83, "lower_mark_eV": -4.0, "upper_mark_eV": -0.3}, "Ti 3d": {"electrons_per_atom": 2.8, "centre_eV": -1.34, "lower_mark_eV": -3.2, "upper_mark_eV": -0.4}, "Fe 3d": {"electrons_per_atom": 6.8, "centre_eV": -2.09, "lower_mark_eV": -3.6, "upper_mark_eV": -0.5}}, "states_at_the_fermi_level_per_eV_per_atom": 0.47, "mean_states_per_eV_per_atom_in_ranges_from_the_fermi_level": {"−1.5 to 0 eV": 1.44, "−0.3 to 0 eV": 1.23, "0 to 0.3 eV": 0.23, "0 to 1.5 eV": 0.66}, "shares_at_the_fermi_level_percent": {"Fe 3d": 51, "Y 4d": 17, "Ti 3d": 5, "the rest": 27}, "states_at_the_fermi_level_per_eV_per_atom_of_its_element": {"Y 4d": 0.31, "Ti 3d": 0.29, "Fe 3d": 0.36}}, "ground_state": {"method": "r²SCAN", "program": "our DFT code", "energy_above_hull_meV_per_atom": 47, "magnetic_order": "ferrimagnetic"}, "notes_on_the_results": {"notes": ["Within 1.5 eV of the Fermi level the density of states, per eV and atom and averaged over about 0.1 eV, is highest (2.14) at −0.60 eV. It stays above half of that from −1.18 to −0.08 eV. Within 1.5 eV of the Fermi level it is lowest (0.21) at +0.20 eV."]}, "run_times": {"this_property": ["Our DFT code, r²SCAN single point with density of states (12 atoms, 8×8×8 k-mesh, 15×15×15 k-mesh for the density of states, spin-polarised): 3.0 min on 16 vCPUs (AMD EPYC)."]}}